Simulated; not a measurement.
{"formula": "PaTeI2", "space_group": "Cm", "property": "band gap", "method": {"name": "HSE06, without phonons or spin–orbit coupling", "program": "dft", "known_error": "We have no test on such magnets, and in our tests on four magnetic dioxides of actinides HSE06 missed the measured gap by 0.3 eV on average."}, "notes": ["The least direct gap is taken within one spin.", "Spin–orbit coupling, which is left out, splits a partly filled f shell, and may change this gap markedly.", "Coordinates of k are in the reciprocal axes of the conventional cell.", "The remaining notes are on the crystal's structure and ground state.", "Few compounds of Pa have been made, so a missing competing phase is likelier than usual.", "A partly filled 5f shell has several states in r²SCAN, and a calculation can end in one that is up to 0.1 eV per atom above the lowest, with another gap and another ranking of the magnetic orders.", "r²SCAN puts the filled 5f levels of protactinium too high and the empty ones too low, so the real gap may be much wider than r²SCAN's, as it was by 1.5 to 2 eV in our tests of three dioxides.", "r²SCAN+rVV10 can choose the wrong magnetic order, or give one to a crystal that really has none."], "caution": "Some of these results are doubtful; see the notes after them.", "values": {"band_gap_eV": 0.46, "gap_type": "indirect", "valence_top_at": "zone-boundary point k = (1, 0, −0.5)", "conduction_bottom_at": "zone-boundary point k = (1, 0, 0)", "least_direct_gap_eV": 0.53, "least_direct_gap_at": "zone-boundary point k = (1, 0, 0)", "band_gap_with_spin_orbit_eV": null}, "structure": {"cell": {"a": 11.173, "b": 3.936, "c": 7.758, "beta": 113.57}, "sites": [["Pa", "2a", 0, 0, 0], ["Te", "2a", 0.2916, 0, 0.0006], ["I", "2a", 0.4779, 0, 0.6783], ["I", "2a", 0.6567, 0, 0.3217]], "relaxed_in": "r²SCAN+rVV10", "starting_structure": "a calculated one from the Alexandria database"}, "ground_state": {"method": "r²SCAN+rVV10", "program": "dft", "energy_above_hull_meV_per_atom": 100, "band_gap_eV": 0.38, "band_gap_with_spin_orbit_eV": 0.31, "magnetic_order": "ferromagnetic", "kind_of_order_is_decided_in_this_method": false}, "notes_on_the_results": {"notes": ["Both edges belong to the majority spin.", "HSE06's state is the lower of two that were found with the d or f orbitals filled differently, by 4 meV per atom.", "HSE06 with spin–orbit coupling isn't set up here for magnets. The change that the coupling makes in r²SCAN+rVV10 would leave a gap of 0.39 eV, but what it does to this partly filled shell there needn't hold in HSE06.", "The remaining notes are on the crystal's structure and ground state.", "The ground state's moments on protactinium are the spins alone, without the orbital moments that spin–orbit coupling brings. The real moments on protactinium, and their order, may be quite different, or they may vanish.", "The magnetic order is undecided, since the lowest states are too close to rank with confidence."]}, "run_times": {"this_property": ["HSE06 single point with band energies, 2 runs (4 atoms, 60 k-points, bands at 6 k-points, spin-polarised): 2.3 to 6.8 min each on 16 vCPUs (Intel Xeon).", "PBEsol+U single point, 2 runs (4 atoms, 20 k-points, spin-polarised): 8 to 9 s each on 4 vCPUs (Intel Xeon).", "PBEsol+U search for the lowest filling of the orbitals (4 atoms, 20 k-points, spin-polarised, light settings): 39 s on 4 vCPUs (Intel Xeon).", "Together these used 2.5 vCPU-hours."]}}